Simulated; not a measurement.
{"formula": "HfW2O8", "space_group": "P-3m1", "property": "one free layer's structure and bands, and the energy to peel it off the crystal", "method": {"name": "r²SCAN+rVV10, with HSE06 for the gap that is marked so", "program": "dft", "known_error": "In our tests its exfoliation energies lay within the wide scatter of measurements for three crystals and 35% under the one measurement for a fourth, the gaps of 11 monolayers were on average a fifth narrower than tunnelling spectra give on a substrate (which itself narrows them), and the ionisation energies of three dichalcogenides were within 0.15 eV of the usual values on a substrate, so that with the narrow gaps their affinities came out 0.4 to 0.6 eV too large, while wide-gap BN's ionisation energy was 1.5 eV too small. Those tests were all without HSE06."}, "notes": ["The layer's other figures leave out spin–orbit coupling.", "The shortest contact between the crystal's layers is O–O.", "The layer was relaxed with about 14 Å of vacuum between its images, keeping its symmetry, and wasn't tested for distortions or unstable vibrations. Its cell is converged to about 0.3% by its stress, with any steps made between relaxations in fixed cells.", "The space group and the ground state are the bulk crystal's, as are the sizes of the errors in the later notes, though their warnings about the method hold for the layer too.", "The remaining notes are on the crystal's structure and ground state.", "In a wide-gap oxide of Ti, V, Nb, Ta, Mo or W, the gap in r²SCAN+rVV10 is typically 0 to 15% below the measured edge of absorption, by our tests.", "With spin–orbit coupling a gap in r²SCAN+rVV10 is usually too narrow, so it needn't be nearer the real one than the gap without."], "caution": "Some of these results are doubtful; see the notes after them.", "values": {"exfoliation_energy_meV_per_Å2": 34.9, "exfoliation_energy_meV_per_atom": 96, "layer_band_gap_eV": 4.37, "layer_gap_is_direct": null, "layer_least_direct_gap_eV": 4.46, "layer_least_direct_gap_at": "Γ", "layer_band_gap_hse06_eV": 5.43, "layer_band_gap_with_spin_orbit_eV": 4.22, "layer_ionisation_energy_eV": 9.32, "layer_electron_affinity_eV": 4.96, "layer_magnetic_order": "none", "layer_thickness_between_outermost_nuclei_Å": 6.93, "layer_strain_when_freed_percent": -0.2, "layer_spacing_in_the_crystal_Å": 5.62, "shortest_contact_between_layers_Å": 3.12}, "structure": {"free_layer": {"layer_group_in_its_standard_setting": "p-3m1", "cell": {"a": 5.887, "b": 5.887, "gamma": 120.0}, "columns": ["element", "x", "y", "height_Å"], "atoms": [["Hf", 0.0, 0.0, 0.0], ["W", 0.3333, 0.6667, -1.766], ["W", 0.6667, 0.3333, 1.766], ["O", 0.3333, 0.6667, -3.464], ["O", 0.1662, 0.3324, -1.175], ["O", 0.1662, 0.8338, -1.175], ["O", 0.6676, 0.8338, -1.175], ["O", 0.3324, 0.1662, 1.175], ["O", 0.8338, 0.1662, 1.175], ["O", 0.8338, 0.6676, 1.175], ["O", 0.6667, 0.3333, 3.464]], "relaxed_in": "r²SCAN+rVV10"}, "bulk_crystal": {"cell": {"a": 5.896, "c": 5.618}, "sites": [["Hf", "1a", 0, 0, 0], ["W", "2d", "1/3", "2/3", 0.3063], ["O", "2d", "1/3", "2/3", 0.6127], ["O", "6i", 0.1665, 0.8335, 0.2066]], "relaxed_in": "r²SCAN+rVV10", "starting_structure": "a calculated one from the Open Quantum Materials Database"}}, "ground_state": {"method": "r²SCAN+rVV10", "program": "dft", "energy_above_hull_meV_per_atom": 77, "magnetic_order": "none"}, "notes_on_the_results": {"notes": ["The layer's gap comes out indirect, with its valence top at M and its conduction bottom at Γ, but by under 0.1 eV, too little for the method to settle.", "In HSE06, by the DFT code, at the same positions and without spin–orbit coupling, the layer's gap is 5.43 eV, direct or nearly so. The crystal's gap in HSE06 is 5.30 eV.", "In the DFT code's r²SCAN+rVV10, the layer's gap is 4.22 eV with spin–orbit coupling and 4.37 eV without."]}, "run_times": {"this_property": ["r²SCAN+rVV10 single point, 5 runs (11 atoms): from 4 s to 9 s (both of those: 80 k-points) on 4 vCPUs (AMD EPYC), summing to 33 s.", "r²SCAN+rVV10 relaxation in a fixed cell, 3 runs (11 atoms, 16 k-points, cell with vacuum): from 10 s (6 steps) to 13 s (5 steps) on 4 vCPUs (AMD EPYC), summing to 35 s.", "r²SCAN+rVV10 single point with band energies, 4 runs (11 atoms, 16 k-points, cell with vacuum): from 5 s (bands at 37 k-points) to 8 s (bands at 26 k-points) on 16 vCPUs (AMD EPYC), summing to 25 s.", "HSE06 single point with band energies, 2 runs (11 atoms, bands at 1 k-point): 13 s (48 k-points) and 20 s (16 k-points, cell with vacuum) on 16 vCPUs (AMD EPYC).", "r²SCAN+rVV10+SOC single point with band energies, 2 runs (11 atoms, 16 k-points, cell with vacuum): 9 s (with a search for the band edges over many further k-points) and 10 s (bands at 10 k-points) on 16 vCPUs (AMD EPYC).", "Together these used 25 vCPU-minutes."]}}